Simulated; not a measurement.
{"formula": "RaBr2F8", "space_group": "I-4", "property": "electric field gradients and quadrupole couplings", "method": {"name": "r²SCAN", "program": "dft", "known_error": "In our tests on 74 crystals, 83 quadrupole couplings of various elements lay typically 10% from the measured ones, and within 25% four times in five, though small ones can be far off."}, "notes": ["The gradients are for atoms at rest. Vzz is the tensor's principal value of largest size. A coupling is the size of eQVzz/h, for the isotope's tabulated quadrupole moment Q (Stone, IAEA, INDC(NDS)-0833, 2021). A site's number counts its element's sites in the structure's order.", "We haven't compared a gradient at Ra1 and Ra2 with measurement, so the known error doesn't cover it.", "The values leave out spin–orbit coupling.", "The remaining notes are on the crystal's structure and ground state.", "Nearly all the compounds of Ra from which the hull is built are copies of like elements' compounds, so a missing competing phase is likelier than usual.", "The gap of a halide in r²SCAN is typically 25 to 35% too narrow, by our tests."], "values": {"sites": {"Ra1": {"Vzz_1e21_V_per_m2": -8.88, "asymmetry": 0.0}, "Ra2": {"Vzz_1e21_V_per_m2": -3.98, "asymmetry": 0.0}, "Br": {"Vzz_1e21_V_per_m2": -160, "asymmetry": 0.02, "Vzz_axis": "at 90° to its shortest bond (to F)", "isotope": "79Br", "quadrupole_coupling_size_MHz": 1192, "highest_NQR_line_MHz": 596}, "F1": {"Vzz_1e21_V_per_m2": 21.2, "asymmetry": 0.24}, "F2": {"Vzz_1e21_V_per_m2": 17.7, "asymmetry": 0.3}, "F3": {"Vzz_1e21_V_per_m2": 21.5, "asymmetry": 0.19}, "F4": {"Vzz_1e21_V_per_m2": 18.9, "asymmetry": 0.31}}}, "structure": {"cell": {"a": 9.802, "c": 8.156}, "sites": [["Ra", "2a", 0, 0, 0], ["Ra", "2c", 0, 0.5, 0.25], ["Br", "8g", 0.1576, 0.2232, 0.6359], ["F", "8g", 0.0162, 0.8146, 0.7265], ["F", "8g", 0.0589, 0.7815, 0.2524], ["F", "8g", 0.0928, 0.3822, 0.5331], ["F", "8g", 0.1601, 0.2512, 0.0498]], "relaxed_in": "r²SCAN", "starting_structure": "a guess, made by putting other elements into another crystal's structure, with its cell estimated from like compounds, by learned potentials and a fit to DFT's volumes"}, "ground_state": {"method": "r²SCAN", "program": "dft", "energy_above_hull_meV_per_atom": 0, "magnetic_order": "none"}, "notes_on_the_results": {"notes": ["Among the atoms of Br, Vzz lies along 4 different directions.", "By Löwdin's projections, Br's p orbital along the axis of Vzz holds 1.98 electrons, and the two across it 0.80 each on average. These counts move charge from anions to cations, so they compare only between sites with like neighbours, and to about 0.03 electron. In our tests such counts followed large changes of a gradient, but not always those of about 10%."]}, "run_times": {"this_property": ["r²SCAN single point with electric field gradients (22 atoms, 96 k-points): 37 s on 4 vCPUs (Intel Xeon).", "r²SCAN single point (22 atoms, 96 k-points): 74 s on 4 vCPUs (Intel Xeon).", "Together these used 7.4 vCPU-minutes."]}}